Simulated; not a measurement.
{"formula": "Ba3MgSn2", "space_group": "Ibam", "property": "refractive index and optical absorption", "method": {"name": "r²SCAN by independent particles, moved to HSE06's gap, without excitons, local fields, phonons or spin–orbit coupling", "program": "dft", "known_error": "In our tests on 54 crystals with direct gaps over 1.2 eV, it missed the refractive index measured below the gap by 3% on average, while Abbe numbers were about a quarter too high, and absorption near the edge was often only half the measured."}, "caution": "The crystal's structure or ground state is in some doubt; see the notes after the results.", "structure": {"cell": {"a": 8.237, "b": 16.09, "c": 7.333}, "sites": [["Ba", "4a", 0, 0, 0.25], ["Ba", "8j", 0.1884, 0.3229, 0], ["Mg", "4b", 0.5, 0, 0.25], ["Sn", "8j", 0.2116, 0.6091, 0]], "relaxed_in": "r²SCAN", "starting_structure": "a calculated one from the Alexandria database"}, "values": {"refractive_index_at_long_wavelengths": 3.96, "electronic_permittivity": 15.7, "refractive_index_at_589_nm": 3.59, "refractive_index_at_589_nm_by_polarisation": {"along a": 3.4, "along b": 3.97, "along c": 3.63}, "birefringence_at_long_wavelengths": 0.435, "birefringence_at_589_nm": 0.569, "abbe_number": null, "onset_of_direct_absorption_at_1_per_μm_eV": 0.8, "onset_above_band_gap_eV": 0.24, "onset_of_direct_absorption_at_10_per_μm_eV": 1.18, "direct_absorption_at_589_nm_per_μm": 63, "efficiency_of_an_ideal_solar_cell_0.5_μm_thick_by_direct_absorption_percent": 15.6}, "ground_state": {"method": "r²SCAN", "program": "dft", "energy_above_hull_meV_per_atom": 82, "magnetic_order": "none"}, "notes_on_the_results": {"notes": ["Every transition is moved up by 0.16 eV, which makes the least direct gap 0.56 eV, as in HSE06. That is also its band gap.", "The transition across r²SCAN's least direct gap, at Γ, is weak: its Kane energy 2|p|²/m is 0.54 eV, as a mean over polarisations (0.00 along a, 0.00 along b and 1.6 along c). The first transition at that point whose mean Kane energy is 1 eV or more lies 0.44 eV higher.", "Some polarisation reaches 1 per μm at 0.58 eV, and at 0.95 eV all of them do, a spread of 0.37 eV. By axis, it is first reached at 0.90 eV along a, 0.95 eV along b and 0.58 eV along c.", "Up to 8 eV, the mean ε₂, smoothed by 0.1 eV, has a peak of 22 at 2.0 eV.", "Light of 589 nm lies above the direct gap, so the index there is the real part of a complex one, which we haven't tested and which can change fast with the wavelength. The mean index doesn't rise from 656 nm to 486, where it is 4.41 and 3.03, so it has no Abbe number.", "Sunlight (AM1.5G) offers 64.5 mA/cm² above the band gap of 0.56 eV, of which a film 500 nm thick on a mirror, with no reflection at its front, absorbs 58.4. With only the radiative loss of a perfect absorber with that gap, a film's efficiency would be 15.6%.", "The onsets share the error of HSE06's gap. In our tests on 27 semiconductors to which it gave under 1 eV, HSE06 missed the measured gap by 0.2 eV on average.", "The remaining notes are on the crystal's structure and ground state.", "In r²SCAN, a gap as narrow as this crystal's is often half the real one, or less."]}, "run_times": {"this_property": ["HSE06 single point with band energies (12 atoms, 32 k-points, bands at 9 k-points): 25 s on 32 vCPUs (AMD EPYC).", "r²SCAN single point with independent-particle optics (12 atoms, 75 k-points, 179 bands, k·p interpolation between the k-points): 92 s on 4 vCPUs (AMD EPYC).", "r²SCAN single point with independent-particle optics (12 atoms, 75 k-points, 1 k-point for the optics, 48 empty bands): 34 s on 4 vCPUs (AMD EPYC).", "Together these used 22 vCPU-minutes."]}}